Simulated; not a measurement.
{"formula": "K2Pm2ZrS6", "space_group": "C2/m", "property": "relaxed structure and formation energy", "method": {"name": "r²SCAN+rVV10", "program": "our DFT code"}, "notes": ["A learned potential took the relaxation's first steps, and DFT finished it. No distortion of lower symmetry was looked for, except any that an order of spins or orbitals brings, so the crystal may be unstable against one.", "The hull is built from a list of measured and predicted phases of these elements, in the same method. Most of those were relaxed by a learned potential and then loosely by DFT, which in a few left the potential's cell as it was.", "The density takes Pm's mass number as 145.", "A label such as S1 counts that element's sites, in the structure's order.", "Our list of phases has no other structure of this formula, so none was compared.", "Pm is calculated as trivalent, with its 4f electrons held in the core, so their moment and levels are left out. Its PAW file is pslibrary's, regenerated with an added f projector that was set by agreement with VASP.", "Holding 4f in the core leaves false steps in formation energy from one lanthanide to the next. The energy above the hull mostly cancels these steps. A frozen 4f shell overstates the lanthanides' contraction. In our r²SCAN tests against measured cells, insulators' volumes were typically 2% too large with Pr or Nd and 1 to 2% too small with Dy to Tm, against 0.5% too large with Y, La or Lu.", "Promethium has no stable isotope, so this crystal is radioactive.", "The gap in r²SCAN+rVV10 is usually too narrow, but the 4f levels that are left out, above all Pr's and Tb's, can really lie inside a wide gap, and make the real one narrower still."], "values": {"formation_energy_eV_per_atom": -2.051, "energy_above_hull_meV_per_atom": 28, "band_gap_eV": 2.23, "gap_is_direct": false, "least_direct_gap_eV": 2.42, "density_g_per_cm3": 3.55, "volume_Å3_per_atom": 27.73, "magnetic_order_without_4f_moments": "none", "dimensions_of_bonding": 3, "is_polar": false, "nearest_neighbours_Å": {"Zr–S": 2.59, "Pm–S": 2.8, "K–S": 3.16}, "neighbours": {"K": "6 S (2 at 3.16, 2 at 3.17 and 2 at 3.25 Å) [KS₆ octahedron, angles 72 to 104°]", "Pm": "6 S (2 at 2.80, 2 at 2.81 and 2 at 2.82 Å) [PmS₆ octahedron, angles 81 to 96°]", "Zr": "6 S (2 at 2.59 and 4 at 2.61 Å) [ZrS₆ octahedron]", "S1": "1 Zr at 2.59 Å, 2 Pm at 2.81 Å and 2 K at 3.16 Å", "S2": "1 Zr at 2.61 Å, 2 Pm at 2.80 and 2.82 Å and 2 K at 3.17 and 3.25 Å"}, "shortest_distances_of_other_pairs_Å": {"K–K": 3.95, "Pm–Pm": 3.95, "Pm–Zr": 3.97}, "lowest_mixture_of_other_formulas": [{"formula": "KPmS2", "space_group": "R-3m", "share_of_atoms": 0.364, "formation_energy_eV_per_atom": -2.164, "structure_is_by_analogy": true}, {"formula": "Pm2ZrS5", "space_group": "Pnma", "share_of_atoms": 0.364, "formation_energy_eV_per_atom": -2.248, "structure_is_by_analogy": true}, {"formula": "K2ZrS3", "space_group": "C2/m", "share_of_atoms": 0.273, "formation_energy_eV_per_atom": -1.74, "structure_is_by_analogy": true}], "energy_above_that_mixture_meV_per_atom": 28}, "structure": {"cell": {"a": 6.953, "b": 11.9, "c": 7.742, "beta": 107.79}, "sites": [["K", "4g", 0, 0.1712, 0], ["Pm", "4h", 0, 0.334, 0.5], ["Zr", "2c", 0, 0, 0.5], ["S", "4i", 0.2386, 0, 0.3006], ["S", "8j", 0.2237, 0.1557, 0.7007]], "relaxed_in": "r²SCAN+rVV10", "before_relaxation": {"source": "a calculated one from the Alexandria database", "space_group": "C2/m", "cell": {"a": 6.993, "b": 11.961, "c": 7.892, "beta": 107.34}, "sites": [["K", "4g", 0, 0.1697, 0], ["Pm", "4h", 0, 0.3338, 0.5], ["Zr", "2c", 0, 0, 0.5], ["S", "4i", 0.2409, 0, 0.3042], ["S", "8j", 0.2218, 0.1563, 0.6969]]}}, "notes_on_the_results": {"notes": ["Through its 6 S, Pm shares edges with 3 Pm and 3 Zr. Through its 6 S, Zr shares edges with 6 Pm. That count leaves out K.", "The formation energy is relative to bcc K, double hcp Pm, ω-Zr (lower in r²SCAN+rVV10 than its usual form) and orthorhombic S₈.", "No moments survive from a start with parallel spins.", "The band gap is indirect, from Γ to the zone-boundary point k = (0, 1, 0). The least direct gap lies at the zone-boundary point k = (0, 1, 0). Here k is in the reciprocal axes of the conventional cell."], "on_the_method": {"known_error": "On compounds with a large volume per atom in our tests, it missed measured formation enthalpies by 0.06 eV per atom and volumes by 1.7% on average. Its competing phases and elements may have used any of our builds. Put on one zero, their energies agreed within 0.13 meV per atom in nine of ten, but about one magnetic run in fifty ended in another state."}}, "run_times": {"relaxation_and_ground_state": ["The learned potential PET-OMat, first guess at the structure, which DFT may not use (11 atoms): 7 s on 4 vCPUs (Intel Xeon).", "Our DFT code, r²SCAN+rVV10 single point (11 atoms, 32 k-points, spin-polarised): 8 s on 4 vCPUs (AMD EPYC).", "Our DFT code, r²SCAN+rVV10 single point (11 atoms, 160 k-points): 7 s on 16 vCPUs (Intel Xeon).", "Our DFT code, r²SCAN+rVV10 relaxation (11 atoms, 32 k-points, 5 steps): 11 s on 16 vCPUs (Intel Xeon).", "Our DFT code, r²SCAN+rVV10 single point with band energies (11 atoms, 32 k-points, bands at 76 k-points): 9 s on 16 vCPUs (Intel Xeon).", "Our DFT code, r²SCAN+rVV10 single point with band energies (11 atoms, 32 k-points, bands at 20 k-points): 7 s on 4 vCPUs (AMD EPYC).", "Together these used 8.7 vCPU-minutes."]}}